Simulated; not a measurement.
{"formula": "LaRh2SnGe", "space_group": "P4/nmm", "property": "surface energy and work function", "of": {"face": "(1 0 0)", "termination": "LaRh2SnGe, with LaRh2SnGe at 2.17 Å beneath it as cut"}, "method": {"name": "r²SCAN on a slab", "program": "dft", "known_error": "In our r²SCAN tests, work functions were 0.2 eV too low on average and up to 0.7 (37 faces of 16 crystals), and five elements' mean surface energies within 21% of measurement; compounds' are untested."}, "notes": ["The surface stress is rough: in our test on one face of a metal, it went from 0.8 to 1.9 N/m with the mesh and the thickness.", "The cut breaks 13.0 La–Rh (3.29 to 3.34 Å), 8.7 La–Ge (3.32 Å), 4.3 La–Sn (3.51 Å), 4.3 Rh–Ge (2.51 Å), 4.3 Rh–Rh (3.07 Å), 4.3 Rh–Sn (2.69 Å) and 4.3 Sn–Sn (3.07 Å) bonds per nm², for the two new faces together.", "The slab is bare and stoichiometric. A learned potential (PET-OMat) chose its cut and starting positions, from which r²SCAN relaxed it. A reconstruction may have been missed, and no other thickness was tried.", "The values leave out spin–orbit coupling."], "values": {"surface_energy_J_per_m2": 1.05, "work_function_eV": 3.91, "tensile_surface_stress_averaged_over_directions_N_per_m": 1.7, "outer_atoms_move_out_from_slab_middle_A": {"La": -0.26, "Rh": {"least": -0.47, "greatest": 0.12}, "Sn": 0.36, "Ge": -0.09}}, "structure": {"origin_choice": 2, "cell": {"a": 4.346, "c": 10.586}, "sites": [["La", "2c", 0.25, 0.25, 0.2391], ["Rh", "2a", 0.75, 0.25, 0], ["Rh", "2c", 0.25, 0.25, 0.6502], ["Sn", "2b", 0.75, 0.25, 0.5], ["Ge", "2c", 0.25, 0.25, 0.8804]], "relaxed_in": "r²SCAN", "starting_structure": "a guess, made by putting other elements into another crystal's structure, and relaxing or resizing it with learned potentials", "slab": {"atoms": 30, "thickness_A": 13.0, "surface_cell": {"a": 4.35, "b": 10.59, "gamma": 90.0}}}, "ground_state": {"method": "r²SCAN", "program": "dft", "energy_above_hull_meV_per_atom": 0, "magnetic_order": "none"}, "run_times": {"this_property": ["The learned potential PET-OMat, first guess at the structure, which DFT may not use (10 atoms): 7 s on 4 vCPUs (AMD EPYC).", "The learned potential PET-OMat, screening and relaxations of candidate slabs, 3 runs (at most 112 atoms): from 23 s (1 face) to 3.5 min (13 faces) on 16 vCPUs, summing to 5.0 min.", "r²SCAN relaxation in a fixed cell, 4 runs (cell with vacuum): from 12 s (10 atoms, 81 k-points, 5 steps) to 75 s (30 atoms, 36 k-points, 5 steps) on 16 vCPUs (Intel Xeon), summing to 3.7 min.", "r²SCAN single point, 7 runs: from 16 s (10 atoms, 1,183 k-points) to 1.8 min (20 atoms, 637 k-points) on 16 vCPUs (Intel Xeon), summing to 6.4 min.", "r²SCAN single point (10 atoms, 169 k-points, cell with vacuum): 41 s on 4 vCPUs (Intel Xeon).", "Together these used 4.1 vCPU-hours.", "These runs were for 4 cuts of its faces together."]}}